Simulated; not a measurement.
{"property": "capture of carriers at a defect's level", "host": "diamond", "formula": "C", "space_group": "Fd-3m", "defect": "Mg on a site of C next to an interstitial C", "symbol": "Mg_C–C_i", "level": "(+1/0)", "series": ["Capture at the levels of Mg_C–C_i in diamond", "Capture at the (+1/0) level of Mg_C in diamond, alone and with a neighbouring defect", "Capture at the (+1/0) level of C_i in diamond, alone and with a neighbouring defect"], "method": "Every value is calculated by DFT, and not measured, in our plane-wave PAW DFT code. Each is under its method's name: the screened hybrid HSE06; DD-r²SCAN, which is r²SCAN with a share of 1/ε∞ = 0.173 of unscreened exact exchange; the middle-range hybrid HISS; or plain r²SCAN, whose gap is too narrow. The cell has 216 sites, on r²SCAN's lattice, with a shifted 2×2×2 k-mesh and smooth cutoffs centred on 390 eV (HSE06, DD-r²SCAN, HISS and r²SCAN). Each charge's start came from a search of many sites, shapes and spins in r²SCAN and HSE06, on an earlier build. HSE06 relaxed those starts. To find two states that a downhill path joins, one charge's structure is then given the other charge and relaxed. Each method relaxed both states at those spins, and followed each along the line through the minima, with closed shells kept unpolarised. Lower electronic states were searched for at both minima's structures, and not at the other points. The points take a looser SCF tolerance than the default, which moved a test's energy by under 0.2 meV. Where the carrier leaves its orbital on the defect, the difference of the two curves is extended as a straight line. Levels have Kumagai and Oba's correction (Phys. Rev. B 89, 195205), and count from that method's own band edges. Cross-sections follow Alkauskas, Yan and Van de Walle (Phys. Rev. B 90, 075202), on each method's anharmonic curves. All take HSE06's electron–phonon coupling with the bands within 26 meV of the edge, uncorrected for the cell's charge, and a point charge's Sommerfeld factor at HSE06's harmonic mean mass. That analysis is by our own code. There is no spin–orbit coupling, dispersion term, vibrational entropy or narrowing of the gap by vibrations.", "lab_check": {"result": "This kind missed most of the marks that were set before it was compared with measurements. Only its levels passed. The figures are HSE06's, mostly for Si, Ge and GaN, and no gate oxide or silicon nitride was checked.", "levels": "Passed in HSE06 and DD-r²SCAN, and missed in the other two. 55 of 57 were found, and missed by 0.13 eV on average (10% of the gap), and by up to 0.67. DD-r²SCAN's missed by 0.13, HISS's by 0.18 and r²SCAN's by 0.28. Differences within a host missed by 0.14 eV, which is 90% of their mean size, though those over 0.2 eV had the right sign in 93% of pairs. The only three in oxides (Ga₂O₃ and ZnO) were all about 0.4 eV too shallow (34 to 71% of their depth). HSE06's gaps of GaN and AlN are 8% too narrow, and the other hybrids' 5 to 16% too wide. Oxides' gaps may be further off.", "relaxation_energies": "Missed. 20 were too large by 0.17 eV on average (53% of the measured mean), as an offset and not a factor, and the other hybrids' were larger still. In GaN about 0.07 eV of that comes from how the measured ones are defined. Changes within a host were good to 28%, and those over 0.1 eV had the right sign in 96% of pairs. Ten phonon energies were 37% too low, largely as they leave out the ions beyond the cell.", "light": "Missed. All 16 energies were too low, by 0.45 eV on average (17%; DD-r²SCAN's missed by 12% and HISS's by 11%) and by up to 1.3 in ZnO, though changes over 0.2 eV within a host all had the right sign. Ten widths in GaN were within 11% on average, but their order was unreliable.", "cross_sections": "Missed badly. 30 of 44 got a value. The 16 that release under three times their relaxation energy were off by a median factor of 10, and by up to 10⁵. The other 14 were off by a median factor of about 6,000, and by up to 10¹⁰ or more, nearly all too low, as were all 7 at attractive centres.", "barriers": "Missed. The cross-sections' own had a value for only 11, which missed by 0.02 eV on average, or as much as their size. Of the 16 classical barriers on the curves, 8 were under 0.1 eV, and the rest were 0.12 to 2.3 eV. So a high barrier or a small cross-section here doesn't show that the real capture is slow."}, "known_error": "A random sample, of 69 levels of 25 defects, was repeated in HSE06 in a cell about twice as large, at one k-point. In gaps over 2 eV the levels moved by 0.3% of the gap on average, the relaxation energies by 1.5% of their mean and the barriers by 5% of theirs. In narrower gaps those were 1.3%, 7% and 27%, the last mostly in a few cases. Cross-sections typically moved under twofold, but at worst by over 10⁵ (in Ge). By the later, fuller set of those repeats, about one in nine distances between the minima, and one in seven Huang–Rhys factors, moved by 10% or more. Searching 26 crossings in all coordinates changed their barriers by about 20% of their mean, and lowered 5 by over 0.1 eV. In a small cell, VASP's HSE06 repeated 172 sums of the two relaxation energies to 0.3% of their mean in the wider gaps, and to 0.5% in the narrower. In one more it ended in another electronic state, and was 55% higher. A barrier that rests on an extended curve is rough. Searching 61 defects again, with three times the random moves, found a lower state at 7 of their 183 stable charges (4%).", "definitions": "Q is the mass-weighted distance along the straight line from the higher charge's minimum (x = 0) to the lower's (x = 1). A charge's relaxation energy is its energy at the other's structure above its own minimum. Its phonon energy is from the cell's curvature along Q about that minimum, and its Huang–Rhys factor counts the phonons in its relaxation. A barrier on the curves is the least classical energy at which the two states meet, with the carrier at its band's edge. Tunnelling or a crossing off the line can make a real activation energy far lower, and a repulsive centre's field adds to it. Marcus's is (released − λ)²/4λ, for the mean relaxation energy λ, where the two are within twofold. A capture is inverted if it releases more than the final charge's relaxation energy. Light's energies are vertical ones, between the level and that band's edge. They're given where they lie in the gap and both charges keep the carrier on the defect, and don't show that it glows. A width is at half height, for a Gaussian. It takes one vibration along the line for all those in the cell, and so is narrower than they would give wherever soft and stiff ones both take part. A cross-section is for direct capture by many phonons alone, into one final structure, and is the coefficient over √(3kT/m), with the density-of-states mass. It leaves out capture through excited or hydrogen-like states, other vibrations, Auger capture and light, so a real one can be far larger. The carrier is taken to be in its band, though many oxides trap holes by themselves. A host's atom between the sites, with an empty site beside it, has sometimes just swung aside by about 1 Å, with its bonds whole. A small v is a vacancy.", "notes_with_values_in_HSE06_unless_they_name_another_method": ["Some of these results are doubtful; see the notes after them."], "band_gap_eV": {"HSE06": 5.29, "DD-r²SCAN": 5.59, "HISS": 6.02, "r²SCAN": 4.36}, "level_above_valence_band_eV": {"HSE06": 3.01, "DD-r²SCAN": 3.22, "HISS": 3.43, "r²SCAN": 2.54}, "distance_between_the_minima_u½Å": {"HSE06": 0.94, "DD-r²SCAN": 0.91, "HISS": 0.99, "r²SCAN": 0.85}, "longest_move_of_an_atom_Å": {"HSE06": 0.13, "DD-r²SCAN": 0.13, "HISS": 0.14, "r²SCAN": 0.12}, "states": [{"charge": 1, "net_spin_μB": 1, "structure_in_HSE06": "One Mg lies between the sites, with 10 C at 1.72 to 2.06 Å. Of the host's other atoms, these have drawn apart: C–C from 1.54 to 2.28 Å.", "relaxation_energy_eV": {"HSE06": 0.35, "DD-r²SCAN": 0.36, "HISS": 0.4, "r²SCAN": 0.31}, "phonon_energy_meV": {"HSE06": 60, "DD-r²SCAN": 62, "HISS": 62, "r²SCAN": 62}, "Huang_Rhys_factor": {"HSE06": 5.8, "DD-r²SCAN": 5.8, "HISS": 6.5, "r²SCAN": 5.1}}, {"charge": 0, "net_spin_μB": 0, "structure_in_HSE06": "One Mg lies between the sites, with 10 C at 1.71 to 2.14 Å. Of the host's other atoms, these have drawn apart: C–C from 1.54 to 2.51 Å.", "relaxation_energy_eV": {"HSE06": 0.43, "DD-r²SCAN": 0.44, "HISS": 0.51, "r²SCAN": 0.36}, "phonon_energy_meV": {"HSE06": 63, "DD-r²SCAN": 65, "HISS": 65, "r²SCAN": 65}, "Huang_Rhys_factor": {"HSE06": 6.8, "DD-r²SCAN": 6.7, "HISS": 7.9, "r²SCAN": 5.6}}], "electron_capture": {"reaction": "Mg_C–C_i(+1) + e⁻ → Mg_C–C_i(0)", "centre": "attractive", "energy_released_eV": {"HSE06": 2.28, "DD-r²SCAN": 2.36, "HISS": 2.59, "r²SCAN": 1.81}, "barrier_rests_on_an_extended_curve_in": "HSE06, DD-r²SCAN, HISS and r²SCAN", "barrier_on_the_curves_eV": {"HSE06": "1.6 to 2.4, by where the extension begins", "DD-r²SCAN": "1.7 to over 2.5, by where the extension begins"}, "Marcus's_barrier_eV": {"HSE06": 2.29, "DD-r²SCAN": 2.43, "HISS": "over 2.5", "r²SCAN": 1.61}, "emitted_light_eV": {"HSE06": 1.85, "DD-r²SCAN": 1.93, "HISS": 2.08, "r²SCAN": 1.45}, "its_width_at_0_K_eV": {"HSE06": 0.41, "DD-r²SCAN": 0.41, "HISS": 0.46, "r²SCAN": 0.37}, "absorbed_light_that_frees_the_carrier_eV": {"HSE06": 2.63, "DD-r²SCAN": 2.73, "HISS": 2.99, "r²SCAN": 2.13}, "doubts_on_the_cross_section": "An attractive centre often captures much faster through its hydrogen-like states.", "direct_multiphonon_cross_section_at_300_K_cm²": {"HISS": "under 1e-24", "r²SCAN": 3.1e-23}, "in_HSE06": {"coupling_eV_per_u½Å": 0.031, "coupling_taken_at": "Mg_C–C_i(0)", "Sommerfeld_factor_at_300_K": 17.0}}, "hole_capture": {"reaction": "Mg_C–C_i(0) + h⁺ → Mg_C–C_i(+1)", "centre": "neutral", "energy_released_eV": {"HSE06": 3.01, "DD-r²SCAN": 3.22, "HISS": 3.43, "r²SCAN": 2.54}, "barrier_on_the_curves_eV": {"HSE06": "over 2.5", "DD-r²SCAN": "over 2.5", "HISS": "not found, as the level stops moving", "r²SCAN": "over 2.5"}, "Marcus's_barrier_eV": {"HSE06": "over 2.5", "DD-r²SCAN": "over 2.5", "HISS": "over 2.5", "r²SCAN": "over 2.5"}, "emitted_light_eV": {"HSE06": 2.66, "DD-r²SCAN": 2.86, "HISS": 3.03, "r²SCAN": 2.23}, "its_width_at_0_K_eV": {"HSE06": 0.31, "DD-r²SCAN": 0.32, "HISS": 0.33, "r²SCAN": 0.3}, "absorbed_light_that_frees_the_carrier_eV": {"HSE06": 3.44, "DD-r²SCAN": 3.66, "HISS": 3.94, "r²SCAN": 2.91}, "doubts_on_the_cross_section": "In HSE06 the capture releases over three times its relaxation energy, where one vibration gives far too little, and other routes usually take over.", "direct_multiphonon_cross_section_at_300_K_cm²": {"HSE06": "under 1e-24", "DD-r²SCAN": "under 1e-24", "r²SCAN": "under 1e-24"}, "in_HSE06": {"coupling_eV_per_u½Å": 0.021, "coupling_taken_at": "Mg_C–C_i(+1)", "Sommerfeld_factor_at_300_K": 1.0}}, "agreement_between_methods": {"the_level_lies": {"in the gap's upper half": "HSE06, DD-r²SCAN, HISS and r²SCAN"}, "the_electron's_capture_is": {"inverted": "HSE06, DD-r²SCAN, HISS and r²SCAN"}, "the_hole's_capture_is": {"inverted": "HSE06, DD-r²SCAN, HISS and r²SCAN"}, "range_of_λ_among_the_hybrids_as_percent_of_its_mean": 15}, "atoms_in_HSE06": {"orbital_that_takes_the_carrier": "By Löwdin's projections at x = 0.5 and one k-point, which can make like atoms differ, it has 38% on C1 (mostly p) and 31% on C5 (mostly p), and 3% on the half of the atoms that is furthest from the defect.", "bonds_and_near_distances_that_change_most_Å_from_+1_to_0": ["C1–C5 2.28 → 2.51", "C10–Mg1 2.057 → 2.145", "C2–C5 1.564 → 1.512", "C1–C6 1.567 → 1.521", "C1–C7 1.567 → 1.521", "C3–Mg1 1.791 → 1.835", "C4–Mg1 1.791 → 1.835"], "columns": "atom | place at x = 0, in Å from the defect's middle | move to x = 1, in Å | moments at x = 0 and 1, in μB", "nearest_atoms": ["Mg1 | 0.00 0.00 0.00 | -0.03 -0.03 0.11 | 0.04 0.00", "C1 | -1.15 -1.15 0.58 | -0.07 -0.07 -0.09 | 0.32 0.00", "C2 | 1.07 1.07 0.84 | 0.01 0.01 0.02 | 0.03 0.00", "C3 | -0.94 0.97 -1.18 | 0.02 -0.02 0.02 | 0.01 0.00", "C4 | 0.97 -0.94 -1.18 | -0.02 0.02 0.02 | 0.01 0.00", "C5 | 0.21 0.21 1.81 | 0.07 0.07 0.04 | 0.27 0.00", "C6 | -1.90 -0.04 -0.24 | -0.01 -0.04 -0.01 | 0.02 0.00", "C7 | -0.04 -1.90 -0.24 | -0.04 -0.01 -0.01 | 0.02 0.00", "C8 | 0.05 1.93 -0.19 | 0.01 -0.02 0.00 | 0.01 0.00", "C9 | 1.93 0.05 -0.19 | -0.02 0.01 0.00 | 0.01 0.00", "C10 | 0.03 0.03 -2.06 | 0.00 0.00 0.02 | 0.00 0.00"]}, "curves_in_HSE06": {"columns": "x | Q in u½Å | the cell's energy in eV above its own minimum, of Mg_C–C_i(+1) | of Mg_C–C_i(0). Brackets mark a point that the curve leaves out, as one charge's electrons are changing their state there or before it, and a dash one that wasn't obtained.", "points": ["-1.85 | -1.73 | 1.341 | (3.111)", "-1.22 | -1.14 | 0.607 | (2.069)", "-0.62 | -0.58 | 0.151 | 1.127", "0.00 | 0.00 | 0.000 | 0.431", "0.25 | 0.23 | 0.023 | 0.241", "0.50 | 0.47 | 0.091 | 0.106", "0.75 | 0.70 | 0.200 | 0.026", "1.00 | 0.94 | 0.350 | 0.000", "1.57 | 1.47 | 0.831 | 0.136", "2.21 | 2.07 | 1.571 | 0.595", "2.86 | 2.68 | 2.560 | 1.398", "3.55 | 3.32 | 3.852 | 2.602"]}, "host_crystal": {"primitive_cell_Å": ["0.0000 1.7799 -1.7799", "-1.7799 -1.7799 0.0000", "0.0000 1.7799 1.7799"], "supercell_matrix": [[-3, 0, 3], [-3, 0, -3], [-3, -6, -3]], "nearest_image_Å": 10.7, "means_over_directions_in_r²SCAN": {"optical_permittivity": 5.78, "static_permittivity": 5.78}, "masses_of_one_band_and_valley_in_HSE06": {"electron": {"density_of_states": 0.48, "harmonic_mean": 0.37}, "hole": {"density_of_states": 0.61, "harmonic_mean": 0.33}}}, "notes_on_the_results": {"notes_with_values_in_HSE06_unless_they_name_another_method": ["In Mg_C–C_i(+1), Mg has left its site.", "In Mg_C–C_i(0), Mg has left its site.", "Mg_C–C_i(0) is never the lowest charge if another defect of the same atoms counts at +1 (a negative U), by at least 0.10 eV: +1 and -1 are equal at 2.92 eV from the valence band's edge.", "In HSE06 and DD-r²SCAN the range of the electron's barrier includes an extension from a point at which two orbitals seem to mix, which tends to be too high.", "In HISS the level stops moving along the line before it reaches the valence band. An excited state, which an extended curve may follow, or other motions could still take it there, so this doesn't show that holes are captured slowly."]}, "run_times": ["HSE06 relaxation and search for lower electronic states in our DFT code, 3 runs (217 atoms): 22 to 32 s each on one H100.", "HSE06 in our DFT code: both charges' relaxations, the points of both curves, and the searches for lower electronic states (217 atoms): 185 s on one H100.", "HSE06 relaxation of the perfect supercell, and band edges in the primitive cell, in our DFT code (216 atoms): 9 s on one H200.", "HSE06 electron–phonon couplings with the band edges in our DFT code (217 atoms): 102 s on one H100.", "DD-r²SCAN in our DFT code: both charges' relaxations, the points of both curves, and the searches for lower electronic states (217 atoms): 202 s on one H100.", "DD-r²SCAN relaxation of the perfect supercell, and band edges in the primitive cell, in our DFT code (216 atoms): 15 s on one H200.", "HISS in our DFT code: both charges' relaxations, the points of both curves, and the searches for lower electronic states (217 atoms): 217 s on one H100.", "HISS relaxation of the perfect supercell, and band edges in the primitive cell, in our DFT code (216 atoms): 27 s on one H200.", "r²SCAN in our DFT code: both charges' relaxations, the points of both curves, and the searches for lower electronic states (217 atoms): 941 s on 32 vCPUs (Intel Xeon 6975P-C).", "r²SCAN relaxation of the perfect supercell, and band edges in the primitive cell, in our DFT code (216 atoms): 27 s on 32 vCPUs (Intel Xeon)."]}